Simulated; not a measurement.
{"formula": "TiIr2Be", "space_group": "Fm-3m", "property": "band gap", "method": {"name": "HSE06, without phonons or spin–orbit coupling, but for the values that name the coupling", "program": "dft", "known_error": "In our tests on nine compounds of Pd, Pt or Ir without moments, none an oxide, fluoride or chloride, HSE06 missed the measured gap by 0.3 eV on average, either way."}, "notes": ["In our tests on eight semiconductors of Ru or Ir, HSE06's gaps were 0.3 eV wider than measured on average, and r²SCAN's were the nearer in six.", "The change that spin–orbit coupling makes to the gap is from HSE06 made self-consistent with it."], "caution": "Some of these results are doubtful; see the notes after them.", "structure": {"cell": {"a": 5.919}, "sites": [["Ti", "4a", 0, 0, 0], ["Ir", "8c", 0.25, 0.25, 0.25], ["Be", "4b", 0.5, 0.5, 0.5]], "relaxed_in": "r²SCAN", "starting_structure": "a calculated one from the Open Quantum Materials Database"}, "values": {"band_gap_eV": 0.35, "gap_type": "indirect", "valence_top_at": "Γ", "conduction_bottom_at": "X", "least_direct_gap_eV": 0.43, "least_direct_gap_at": "Γ", "band_gap_with_spin_orbit_eV": 0.26, "least_direct_gap_with_spin_orbit_eV": 0.35}, "ground_state": {"method": "r²SCAN", "program": "dft", "energy_above_hull_meV_per_atom": 0, "band_gap_eV": 0.0, "band_gap_with_spin_orbit_eV": 0.0, "magnetic_order": "none"}, "notes_on_the_results": {"notes": ["In so narrow a gap the coupling may have inverted the bands, which this calculation doesn't check.", "The remaining notes are on the crystal's structure and ground state.", "The ground state's bands, in r²SCAN, touch or overlap only slightly, and that functional can close a real gap."]}, "run_times": {"this_property": ["HSE06 single point with band energies, 2 runs (4 atoms, 7×7×7 k-mesh): 8 s (bands at 1 k-point) and 10 s (bands at 2 k-points) on 16 vCPUs (Intel Xeon).", "HSE06+SOC single point with band energies, 4 runs (4 atoms, 7×7×7 k-mesh): from 42 s (bands at 1 k-point) to 81 s (bands at 2 k-points) on 16 vCPUs (Intel Xeon), summing to 4.4 min.", "Together these used 75 vCPU-minutes."]}}